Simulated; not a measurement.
{"formula": "Sc4RhIn3", "space_group": "P4/mmm", "property": "plasma frequency and Fermi velocity", "method": {"name": "r²SCAN", "program": "The DFT code and BoltzTraP2 26.3.1", "known_error": "In our tests on 28 metals, its plasma frequencies missed the measured ones by 13% in the median and were mostly too high, most of all in the magnets Fe and FeSn, at 1.7 and 2.6 times the measured."}, "notes": ["BoltzTraP2 interpolated the bands from 1113 irreducible k-points. The sums over the Fermi surface are at 300 K, without spin–orbit coupling. The plasma frequency is Drude's, unscreened. All electrons are taken to have one mean free path λ, which isn't calculated. Correlations that make electrons heavier are left out.", "These are the figures of the magnetic order that is given, and can change much with that order.", "The remaining notes are on the crystal's structure and ground state.", "r²SCAN can give a metal moments that are too large, or that the real one lacks, and can choose the wrong order."], "caution": "The crystal's structure or ground state is in some doubt; see the notes after the results.", "structure": {"cell": {"a": 3.186, "c": 16.49}, "sites": [["Sc", "2g", 0, 0, 0.0988], ["Sc", "2g", 0, 0, 0.3671], ["Rh", "1c", 0.5, 0.5, 0], ["In", "1d", 0.5, 0.5, 0.5], ["In", "2h", 0.5, 0.5, 0.2354]], "relaxed_in": "r²SCAN", "starting_structure": "a calculated one from the Alexandria database"}, "values": {"plasma_frequency_eV": 3.65, "rms_fermi_velocity_1e5_m_per_s": 4.42, "resistivity_times_mean_free_path_1e-16_ohm_m2": 18.5, "lowest_plasma_frequency_eV": 3.12, "highest_plasma_frequency_eV": 3.89, "resistivity_times_mean_free_path_along_best_axis_1e-16_ohm_m2": 15.9, "resistivity_times_mean_free_path_along_worst_axis_1e-16_ohm_m2": 27.2}, "ground_state": {"method": "r²SCAN", "program": "dft", "energy_above_hull_meV_per_atom": 17, "magnetic_order": "antiferromagnetic", "kind_of_order_is_decided_in_this_method": false}, "notes_on_the_results": {"notes": ["The plasma frequency is 3.89 eV in the ab plane and 3.12 along c, with a root mean square of 3.65. On their own k-mesh, these sums have 0.55 states per eV and atom at the Fermi level.", "The resistivity times λ is 15.9 × 10⁻¹⁶ Ω m² in the ab plane and 27.2 along c, with a harmonic mean of 18.5.", "The remaining notes are on the crystal's structure and ground state.", "The magnetic order is undecided, since the lowest states are too close to rank with confidence."]}, "run_times": {"this_property": ["r²SCAN single point with band energies, 10 runs (16 atoms, 242 k-points, spin-polarised): from 27 s (bands at 36 k-points) to 2.2 min (bands at 557 k-points) on 16 vCPUs (AMD EPYC), summing to 13 min.", "BoltzTraP2, band interpolation and Boltzmann transport, 5 runs (16 atoms, 26 bands): from 9 s (36 irreducible k-points) to 25 s (1,113 irreducible k-points) on 4 vCPUs (AMD EPYC), summing to 75 s.", "Together these used 3.5 vCPU-hours."]}}